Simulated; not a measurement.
{"formula": "Zr2IrAu", "space_group": "P4/mmm", "property": "optical response and colour of a metal", "method": {"name": "r²SCAN", "program": "dft", "known_error": "In our tests on 21 metals, its reflectance near 633 nm missed the measured one by 4 percentage points in the median, but by 19 to 28 in copper, TiN and AuAl₂, and in an earlier test by 38 in VN."}, "notes": ["The spectrum is that of independent particles, without local fields or spin–orbit coupling. The free electrons' damping isn't calculated, but taken as 0.1 eV. The transitions between bands are smeared by 0.1 eV, and their lifetimes, which would smooth peaks and dips, are left out.", "A reflectance is a flat surface's at normal incidence, and the colour is that of its mirror reflection in daylight. They and ε are means over polarisations. The film is free-standing and has that mean ε, and the sunlight is AM1.5G. The sphere is far smaller than the wavelength, and a value for a range is a mean over photon energy.", "r²SCAN puts the filled d bands of Au too high, so any transitions from them begin too low, in a true metal by some tenths of an eV. These are the figures of the magnetic order that is given, and can change much with that order. The plasma energy and colour can be far off if the moments are false.", "The lowest plasmon is taken as the first energy at which ε₁ rises through zero with an ε₂ under 2, or under 5 if that zero is sharp. The strongest peak of energy loss can lie far higher. Over 8 eV ε₁ often grazes zero, so the plasmon can be many eV wide, and another zero could have counted. Its energy hasn't been tested against measurement.", "The remaining notes are on the crystal's structure and ground state.", "The crystal lies 101 meV per atom above another structure of this formula, one from Alexandria in space group Amm2."], "caution": "The crystal's structure or ground state is in some doubt; see the notes after the results.", "values": {"unscreened_plasma_energy_of_free_electrons_eV": 5.17, "least_unscreened_plasma_energy_over_polarisations_eV": 3.2, "polarisation_of_plasmon_and_onset": "across c", "lowest_plasmon_eV": 12.92, "interband_onset_eV": null, "reflectance_percent": {"450 nm": 43, "550 nm": 55, "633 nm": 63, "650 nm": 64}, "permittivity_at_633_nm": {"ε1": -8.8, "ε2": 16}, "interband_ε2": {"0.5 eV": 85, "0.75 eV": 73, "1 eV": 50, "1.25 eV": 32, "1.5 eV": 23, "2 eV": 15, "3 eV": 9.9, "5 eV": 12}, "plasmonic_quality_−ε1/ε2_at_633_nm": 0.56, "colour_CIELAB": {"L*": 79, "a*": 3, "b*": 12, "C*": 12}, "sunlight_absorbed_by_an_opaque_piece_percent": 35, "daylight_through_a_10_nm_film_percent": 33, "width_of_hyperbolic_range_eV": 0.0, "absorption_of_a_small_sphere_in_water_um2_per_um3": {"400 to 700 nm": 20, "700 to 1350 nm": 4.1}, "mean_interband_ε2_from_800_to_2500_nm": 51}, "structure": {"cell": {"a": 3.098, "c": 7.759}, "sites": [["Zr", "2g", 0, 0, 0.2334], ["Ir", "1c", 0.5, 0.5, 0], ["Au", "1d", 0.5, 0.5, 0.5]], "relaxed_in": "r²SCAN", "starting_structure": "a calculated one from the Alexandria database"}, "ground_state": {"method": "r²SCAN", "program": "dft", "energy_above_hull_meV_per_atom": 101, "magnetic_order": "ferromagnetic", "kind_of_order_is_decided_in_this_method": false}, "notes_on_the_results": {"notes": ["The free electrons' plasma energy is 5.17 eV (5.9 across c and 3.2 along c). The plasmon is given for light polarised across c, where the crystal conducts best. That polarisation's ε₁ first rises through zero at 3.08 eV, but with an ε₂ of 10 that is too damped to count as a plasmon. The lowest zero that is sharp, or has little loss, is the plasmon at 12.92 eV.", "Up to 8 eV, the mean ε₂ of the transitions between bands has a local peak of 12 at 4.7 eV. For light polarised across c, the ε₂ of the transitions between bands is already over 1 at 0.3 eV, the lowest energy that is looked at, so no onset is given. A clear window, in which it stays under 1 just above the plasmon, is looked for only where the plasmon lies under 5 eV.", "At 633 nm, depending on the polarisation, it reflects 65% across c and 59% along c, a contrast of 5 points by the unrounded values.", "The absorption of a small sphere of it in water has no strong, clear peak between 0.5 and 5 eV. The sphere's plasmon needs ε₁ near −3.5 and a small ε₂.", "From 4.60 eV to 5.31 eV, ε₁ is negative for one polarisation and positive for another, and that is the widest of several such stretches. But to count as hyperbolic it has to be larger in size than ε₂ in both, and no such range is 0.05 eV wide. Within that stretch it comes nearest at 5.19 eV, where ε is −1.7 + 11i across c and 2.2 + 14i along c.", "The remaining notes are on the crystal's structure and ground state.", "The crystal's relaxation began in space group Pmmm with 4 atoms in the primitive cell, and ended within 0.03 Å of the higher symmetry of space group P4/mmm.", "The magnetic order is undecided, since the lowest states are too close to rank with confidence. DFT often gives a metal weak moments that the real one lacks, so this one's may not be real."]}, "run_times": {"this_property": ["r²SCAN single point with independent-particle optics (4 atoms, 2,700 k-points, 1,350-point k-mesh for the optics, 70 bands, k·p interpolation between the k-points, spin-polarised): 70 s on 16 vCPUs (Intel Xeon)."]}}